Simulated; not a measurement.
{"formula": "La2In", "space_group": "Cmcm", "property": "Bader charges", "method": {"name": "r²SCAN, with Bader's analysis of the density", "program": "our DFT code", "known_error": "In our tests on over 100 crystals, our DFT code's and VASP's mean charges of an element differed by 0.01 e in the median, and by about 0.3 e at most, in perchlorates, where our DFT code's match a calculation with all the electrons."}, "notes": ["Sites are numbered by element in the order of the structure's list, and are given only where an element's atoms differ by 0.05 e or more.", "A Bader charge is not an oxidation state: in a salt it's usually smaller, and in an alloy it also counts how the atoms share the space.", "Our own script averages the atoms' charges, and gives any maximum of the density on a bond between two like atoms of a non-metal or metalloid to those atoms.", "Electrons between the atoms, as in an electride, count as an atom's unless the density has a maximum there."], "caution": "The crystal's structure or ground state is in some doubt; see the notes after the results.", "structure": {"cell": {"a": 3.806, "b": 17.854, "c": 5.603}, "sites": [["La", "4c", 0, 0.0585, 0.25], ["La", "4c", 0, 0.7369, 0.25], ["In", "4c", 0, 0.3943, 0.25]], "relaxed_in": "r²SCAN", "starting_structure": "a calculated one from the Alexandria database"}, "values": {"mean_charges_e": {"La": 0.71, "In": -1.42}, "charges_of_unlike_sites_e": {"La1": 0.95, "La2": 0.48}, "mean_basin_volumes_Å3": {"La": 29.1, "In": 37.1}}, "ground_state": {"method": "r²SCAN", "program": "our DFT code", "energy_above_hull_meV_per_atom": 58, "magnetic_order": "none"}, "notes_on_the_results": {"notes": ["The remaining notes are on the crystal's structure and ground state.", "Started from a learned potential's guess instead, DFT relaxes the crystal into another form, with space group Cmcm and 32.80 Å³ per atom, which is 20 meV per atom lower.", "Another structure of this formula, one built by analogy with a form of La₂Os, in space group Pnma, lies 54 meV per atom below the crystal.", "Another structure of this formula, one from the Materials Project in space group P6_3/mmc, lies 47 meV per atom below the crystal."]}, "run_times": {"this_property": ["Our DFT code, r²SCAN single point with Bader charges (6 atoms, 450 k-points): 32 s on 4 vCPUs (Intel Xeon)."]}}